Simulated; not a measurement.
{"formula": "K2P2O5F2", "space_group": "C2/c", "property": "phonon spectrum", "method": {"name": "harmonic phonons by finite displacements in r²SCAN", "program": "The DFT code for the forces and phonopy 4.13 for the interpolation, with our own scripts for the force constants and sums", "known_error": "In our tests of r²SCAN on insulators without moments, the highest optical frequency at Γ, without any longitudinal shift, was typically 1.3% from the measured one (91 crystals) and the entropy at 298 K 1.2% (62), with nine in ten within about 6 and 4%, but one soft polar mode was 30% too low."}, "notes": ["The force constants are from frozen waves at 6 distinct wavevectors, on a superlattice that is at least 14 Å across.", "The LO–TO splitting is from Born charges and ε∞ found by perturbation theory with r²SCAN.", "The optical frequencies at Γ are without the shift of the longitudinal modes.", "The sums over the modes are given whether or not the crystal survives to each temperature, and leave out anharmonicity and thermal expansion.", "An instability between the calculated wavevectors could be missed, as could a weak one to a uniform strain.", "The Debye temperature is that of a Debye spectrum with the same mean frequency, and can lie far from the usual one, which rests on the sound waves.", "The dispersion's lines are in the reciprocal axes of the conventional cell, and run from Γ up to the wave that doubles the primitive cell. A point with * is interpolated, which is least sure for the lowest branches, and can make a real mode imaginary. At ζ = 0 the longitudinal modes have their shift for that direction.", "Wavevectors q are in the reciprocal axes of the conventional cell.", "The remaining notes are on the crystal's structure and ground state.", "The gap in r²SCAN is typically 20 to 30% too narrow, by our tests."], "values": {"has_imaginary_modes": false, "highest_frequency_cm-1": 1336, "optical_frequencies_at_gamma_cm-1": [39, 59, 65, 80, 81, 83, 84, 90, 94, 94, 100, 114, 118, 121, 121, 127, 132, 137, 140, 151, 152, 152, 166, 168, 168, 170, 173, 278, 280, 291, 294, 296, 301, 379, 387, 450, 452, 455, 458, 470, 475, 506, 523, 523, 532, 548, 552, 723, 732, 798, 805, 833, 843, 974, 978, 1112, 1113, 1145, 1158, 1272, 1272, 1281, 1286], "highest_longitudinal_frequency_at_gamma_cm-1": 1336, "frequencies_at_zone_boundary_cm-1": {"q = (1, 0, 0)": [25, 32, 43, 50, 50, 66, 73, 77, 80, 89, 90, 94, 95, 102, 109, 113, 119, 124, 131, 138, 139, 139, 148, 155, 156, 161, 167, 171, 176, 178, 281, 281, 288, 296, 297, 300, 380, 385, 453, 453, 458, 460, 468, 474, 506, 519, 532, 544, 551, 552, 729, 730, 798, 812, 845, 847, 974, 1010, 1108, 1109, 1152, 1166, 1270, 1282, 1286, 1288], "q = (1/2, 1/2, 0)": [35, 41, 51, 52, 66, 71, 77, 81, 83, 87, 88, 93, 95, 98, 104, 109, 118, 121, 122, 138, 145, 146, 153, 155, 161, 164, 167, 171, 171, 181, 279, 280, 293, 293, 296, 297, 381, 384, 453, 455, 457, 458, 472, 476, 514, 521, 524, 531, 551, 552, 731, 732, 799, 810, 835, 861, 981, 984, 1108, 1116, 1161, 1167, 1274, 1276, 1279, 1288], "q = (0, 0, 1/2)": [39, 39, 48, 48, 60, 60, 80, 80, 90, 90, 96, 96, 107, 107, 113, 113, 120, 120, 124, 124, 143, 143, 151, 151, 158, 158, 167, 167, 175, 175, 280, 280, 295, 295, 299, 299, 382, 382, 451, 451, 456, 456, 476, 476, 518, 518, 533, 533, 551, 551, 728, 728, 805, 805, 839, 839, 982, 982, 1112, 1112, 1150, 1150, 1273, 1273, 1310, 1310], "q = (1, 0, 1/2)": [43, 43, 64, 64, 67, 67, 78, 78, 85, 85, 92, 92, 106, 106, 115, 115, 118, 118, 124, 124, 136, 136, 150, 150, 159, 159, 161, 161, 178, 178, 282, 282, 293, 293, 297, 297, 382, 382, 452, 452, 458, 458, 472, 472, 517, 517, 530, 530, 553, 553, 728, 728, 804, 804, 846, 846, 989, 989, 1109, 1109, 1155, 1155, 1267, 1267, 1304, 1304], "q = (1/2, 1/2, 1/2)": [49, 52, 56, 56, 63, 73, 76, 83, 86, 91, 96, 98, 104, 106, 109, 114, 116, 117, 127, 133, 136, 140, 151, 155, 157, 161, 165, 167, 175, 176, 279, 281, 291, 295, 296, 299, 381, 383, 451, 452, 455, 459, 470, 476, 507, 528, 529, 529, 549, 554, 727, 732, 803, 806, 839, 850, 975, 989, 1110, 1114, 1153, 1155, 1267, 1278, 1285, 1312]}, "dispersion_cm-1": {"(ζ, 0, 0)": {"ζ = 0": [0, 0, 0, 39, 60, 65, 80, 81, 83, 87, 90, 94, 94, 100, 114, 119, 121, 121, 127, 132, 137, 147, 151, 152, 154, 166, 168, 170, 173, 188, 278, 280, 291, 294, 296, 302, 379, 387, 450, 452, 455, 458, 475, 480, 519, 523, 532, 541, 548, 552, 723, 732, 798, 824, 833, 843, 978, 1010, 1112, 1117, 1145, 1158, 1272, 1281, 1286, 1294], "ζ = 1/2*": [16, 20, 37, 53, 55, 63, 72, 78, 84, 91, 92, 93, 95, 97, 111, 112, 120, 120, 123, 136, 140, 146, 148, 153, 160, 163, 170, 171, 172, 183, 280, 281, 292, 295, 296, 299, 382, 384, 452, 453, 458, 458, 472, 477, 514, 519, 532, 542, 550, 552, 726, 732, 798, 817, 841, 845, 976, 1010, 1109, 1113, 1149, 1162, 1274, 1276, 1288, 1291], "ζ = 1": [25, 32, 43, 50, 50, 66, 73, 77, 80, 89, 90, 94, 95, 102, 109, 113, 119, 124, 131, 138, 139, 139, 148, 155, 156, 161, 167, 171, 176, 178, 281, 281, 288, 296, 297, 300, 380, 385, 453, 453, 458, 460, 468, 474, 506, 519, 532, 544, 551, 552, 729, 730, 798, 812, 845, 847, 974, 1010, 1108, 1109, 1152, 1166, 1270, 1282, 1286, 1288]}, "(0, ζ, 0)": {"ζ = 0": [0, 0, 0, 39, 59, 65, 80, 81, 83, 84, 90, 94, 94, 104, 114, 118, 121, 121, 127, 134, 140, 148, 151, 152, 166, 168, 168, 168, 173, 184, 279, 280, 291, 294, 296, 301, 379, 387, 450, 455, 458, 462, 470, 475, 506, 523, 523, 532, 549, 552, 732, 734, 798, 805, 833, 867, 974, 978, 1112, 1113, 1158, 1180, 1272, 1272, 1281, 1286], "ζ = 1/2*": [28, 42, 44, 60, 61, 67, 79, 83, 84, 87, 90, 91, 97, 98, 105, 114, 117, 122, 132, 135, 144, 147, 150, 156, 159, 162, 167, 171, 174, 179, 279, 280, 290, 294, 296, 299, 379, 386, 452, 456, 458, 459, 468, 475, 506, 522, 531, 532, 550, 552, 732, 733, 798, 810, 835, 862, 974, 988, 1108, 1116, 1157, 1173, 1271, 1277, 1281, 1286], "ζ = 1": [25, 32, 43, 50, 50, 66, 73, 77, 80, 89, 90, 94, 95, 102, 109, 113, 119, 124, 131, 138, 139, 139, 148, 155, 156, 161, 167, 171, 176, 178, 281, 281, 288, 296, 297, 300, 380, 385, 453, 453, 458, 460, 468, 474, 506, 519, 532, 544, 551, 552, 729, 730, 798, 812, 845, 847, 974, 1010, 1108, 1109, 1152, 1166, 1270, 1282, 1286, 1288]}, "(0, 0, ζ)": {"ζ = 0": [0, 0, 0, 39, 60, 65, 80, 81, 83, 84, 90, 94, 94, 100, 114, 118, 121, 121, 127, 132, 137, 146, 151, 152, 152, 166, 168, 170, 173, 199, 278, 280, 291, 294, 296, 302, 379, 387, 450, 452, 455, 458, 475, 476, 514, 523, 532, 535, 548, 552, 723, 732, 798, 815, 833, 843, 978, 987, 1112, 1114, 1145, 1158, 1272, 1281, 1286, 1320], "ζ = 1/4*": [22, 23, 44, 45, 61, 62, 78, 78, 89, 90, 90, 96, 97, 104, 107, 116, 119, 120, 125, 138, 142, 144, 148, 149, 160, 162, 167, 168, 169, 192, 279, 280, 293, 294, 297, 301, 379, 385, 450, 452, 455, 457, 475, 476, 515, 521, 532, 534, 549, 552, 724, 731, 800, 812, 835, 842, 979, 985, 1112, 1113, 1146, 1155, 1273, 1275, 1297, 1318], "ζ = 1/2": [39, 39, 48, 48, 60, 60, 80, 80, 90, 90, 96, 96, 107, 107, 113, 113, 120, 120, 124, 124, 143, 143, 151, 151, 158, 158, 167, 167, 175, 175, 280, 280, 295, 295, 299, 299, 382, 382, 451, 451, 456, 456, 476, 476, 518, 518, 533, 533, 551, 551, 728, 728, 805, 805, 839, 839, 982, 982, 1112, 1112, 1150, 1150, 1273, 1273, 1310, 1310]}}, "density_of_states": {"bin_width_cm-1": 100, "percent_of_modes": [19, 26, 9, 3, 9, 9, 0, 4, 5, 3, 0, 6, 5, 1]}, "mean_frequency_cm-1": 427, "mean_frequency_by_element_cm-1": {"K": 126, "P": 633, "O": 499, "F": 345}, "debye_temperature_of_the_mean_frequency_K": 820, "widest_gap_cm-1": 169, "branch_groups": [{"branches": 30, "range_cm-1": [0, 211], "kinetic_energy_percent": {"K": 40, "O": 33, "F": 16, "P": 11}}, {"branches": 2, "range_cm-1": [278, 282], "kinetic_energy_percent": {"F": 64, "O": 23, "P": 12}}, {"branches": 4, "range_cm-1": [288, 302], "kinetic_energy_percent": {"O": 63, "F": 28}}, {"branches": 2, "range_cm-1": [379, 387], "kinetic_energy_percent": {"O": 66, "F": 30}}, {"branches": 6, "range_cm-1": [450, 481], "kinetic_energy_percent": {"O": 64, "F": 18, "P": 17}}, {"branches": 6, "range_cm-1": [506, 554], "kinetic_energy_percent": {"O": 63, "P": 24, "F": 13}}, {"branches": 2, "range_cm-1": [723, 734], "kinetic_energy_percent": {"O": 53, "P": 41}}, {"branches": 4, "range_cm-1": [798, 867], "kinetic_energy_percent": {"F": 51, "P": 42}}, {"branches": 2, "range_cm-1": [974, 1028], "kinetic_energy_percent": {"O": 84, "P": 14}}, {"branches": 2, "range_cm-1": [1107, 1119], "kinetic_energy_percent": {"O": 73, "P": 26}}, {"branches": 2, "range_cm-1": [1145, 1180], "kinetic_energy_percent": {"O": 69, "P": 31}}, {"branches": 4, "range_cm-1": [1266, 1336], "kinetic_energy_percent": {"O": 54, "P": 46}}], "zero_point_energy_meV_per_atom": 79.5, "vibrational_free_energy_meV_per_atom": {"50 K": 79, "100 K": 76, "200 K": 62, "298 K": 42, "600 K": -55, "1000 K": -236}, "vibrational_entropy_J_per_K_mol_atoms": {"50 K": 3.1, "100 K": 8.5, "200 K": 17.0, "298 K": 23.5, "600 K": 37.4, "1000 K": 49.1}, "isochoric_heat_capacity_J_per_K_mol_atoms": {"50 K": 5.5, "100 K": 10.0, "200 K": 14.7, "298 K": 17.6, "600 K": 21.9, "1000 K": 23.7}, "isochoric_specific_heat_at_298_K_J_per_g_K": 0.751, "mean_on_site_force_constant_N_per_m": {"K": 42, "P": 1069, "O": 381, "F": 216}, "rms_displacement_along_one_axis_at_298_K_Å": {"K": 0.161, "P": 0.141, "O": 0.168, "F": 0.195}, "rms_displacement_along_one_axis_at_0_K_Å": {"K": 0.064, "P": 0.051, "O": 0.072, "F": 0.077}, "rms_displacement_by_axis_at_298_K_Å": {"K": {"a": 0.157, "b": 0.185, "c": 0.138}, "P": {"a": 0.134, "b": 0.158, "c": 0.129}, "O": {"a": 0.157, "b": 0.192, "c": 0.15}, "F": {"a": 0.19, "b": 0.188, "c": 0.207}}}, "structure": {"cell": {"a": 12.594, "b": 7.552, "c": 7.229, "beta": 91.77}, "sites": [["K", "8f", 0.1406, 0.1357, 0.3666], ["P", "8f", 0.098, 0.3026, 0.8596], ["O", "4e", 0, 0.604, 0.25], ["O", "8f", 0.0609, 0.2005, 0.0205], ["O", "8f", 0.1707, 0.2164, 0.7291], ["F", "8f", 0.1527, 0.4782, 0.9315]], "relaxed_in": "r²SCAN", "starting_structure": "a measured one from the Crystallography Open Database"}, "ground_state": {"method": "r²SCAN", "program": "dft", "energy_above_hull_meV_per_atom": 0, "magnetic_order": "none"}, "notes_on_the_results": {"notes": ["The zone's boundary is listed only where a wave doubles the cell. The softest mode there has 30% of its kinetic energy on F, 25% on K, 24% on O and 21% on P. F moves furthest."]}, "run_times": {"this_property": ["r²SCAN single point (22 atoms, 48 k-points): 24 s on 4 vCPUs (AMD EPYC).", "r²SCAN single point, 151 runs: from 8 s (22 atoms, 48 k-points) to 27 s (44 atoms, 24 k-points) on 16 vCPUs, summing to 43 min.", "r²SCAN DFPT permittivity and Born charges with their ground state (22 atoms, 30 k-points, further k-points of its own for the field's response): 16 s on 16 vCPUs (AMD EPYC).", "phonopy, phonon spectrum and thermal properties from given force constants (22 atoms): 5 s on 4 vCPUs (AMD EPYC).", "phonopy, phonon density of states from given force constants (22 atoms): 2 s on 4 vCPUs (AMD EPYC).", "phonopy, phonon dispersion from given force constants (22 atoms): 1 s on 4 vCPUs (AMD EPYC).", "Together these used 11 vCPU-hours."]}}